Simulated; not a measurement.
{"formula": "Na2Be4(B2O5)(BO3)2", "space_group": "P1", "property": "the band gap in LAK, TASK, mTASK or HLE17, semilocal stand-ins for a hybrid", "method": {"name": "a meta-GGA made for gaps, starting from the crystal as relaxed in r²SCAN", "program": "VASP 6.6.1", "settings": {"functional": "HLE17"}, "run_in": "HLE17", "in_general": "Each meta-GGA is self-consistent on the ground state's structure and magnetic order, without spin–orbit coupling. Against measured gaps, our mean signed errors for s–p semiconductors and for insulators over 4.5 eV were: TASK +0.1 and −0.5 eV, mTASK +0.4 and +0.5, LAK −0.2 and −2.4, HLE17 −0.3 and −1.7, and r²SCAN −0.6 and −2.5. All were low for oxides with empty d shells, and TASK averaged −0.7 in oxides and fluorides. VASP gives the levels, and our own scripts find the band edges. Any check in GPAW calls Libxc through a wrapper of our own for LAK and HLE17, and makes some of its PAW files afresh.", "caveats": ["HLE17's authors scaled its exchange and correlation empirically, partly to match semiconductors' measured band gaps, and this crystal may have been among those used."]}, "structure": {"cell": {"a": 8.833, "b": 12.73, "c": 15.227, "alpha": 90, "beta": 89.98, "gamma": 69.61}, "sites": [["Na", "1a", 0, 0, 0], ["Na", "1a", 0.0038, 0.5012, 0.6624], ["Na", "1a", 0.0246, 0.4315, 0.2057], ["Na", "1a", 0.0282, 0.9516, 0.5334], ["Na", "1a", 0.1128, 0.5442, 0.9013], ["Na", "1a", 0.1223, 0.9852, 0.7621], ["Na", "1a", 0.1273, 0.4668, 0.4373], ["Na", "1a", 0.1839, 0.9072, 0.2991], ["Na", "1a", 0.475, 0.0304, 0.7975], ["Na", "1a", 0.5234, 0.485, 0.9381], ["Na", "1a", 0.5262, 0.9624, 0.2608], ["Na", "1a", 0.5279, 0.4134, 0.4033], ["Na", "1a", 0.623, 0.0028, 0.0396], ["Na", "1a", 0.6254, 0.513, 0.7014], ["Na", "1a", 0.6471, 0.96, 0.5085], ["Na", "1a", 0.6575, 0.4373, 0.1597], ["Be", "1a", 0.0341, 0.7934, 0.8874], ["Be", "1a", 0.0352, 0.264, 0.0613], ["Be", "1a", 0.0439, 0.2723, 0.5518], ["Be", "1a", 0.0623, 0.7396, 0.3931], ["Be", "1a", 0.0979, 0.1872, 0.8896], ["Be", "1a", 0.1036, 0.6871, 0.0554], ["Be", "1a", 0.1071, 0.1499, 0.3971], ["Be", "1a", 0.1124, 0.6582, 0.5622], ["Be", "1a", 0.2892, 0.2979, 0.8066], ["Be", "1a", 0.3009, 0.7772, 0.6369], ["Be", "1a", 0.3088, 0.2537, 0.3092], ["Be", "1a", 0.3149, 0.7701, 0.1462], ["Be", "1a", 0.3312, 0.1813, 0.6459], ["Be", "1a", 0.3337, 0.7, 0.809], ["Be", "1a", 0.3338, 0.1772, 0.1374], ["Be", "1a", 0.3586, 0.6506, 0.3028], ["Be", "1a", 0.5326, 0.2803, 0.0627], ["Be", "1a", 0.5395, 0.7896, 0.8976], ["Be", "1a", 0.5453, 0.253, 0.5557], ["Be", "1a", 0.5504, 0.7547, 0.39], ["Be", "1a", 0.5905, 0.1911, 0.8955], ["Be", "1a", 0.6067, 0.6686, 0.0521], ["Be", "1a", 0.6109, 0.6771, 0.5612], ["Be", "1a", 0.6182, 0.1462, 0.388], ["Be", "1a", 0.7911, 0.2928, 0.8114], ["Be", "1a", 0.8071, 0.7627, 0.1475], ["Be", "1a", 0.8076, 0.7856, 0.6382], ["Be", "1a", 0.8154, 0.2526, 0.3065], ["Be", "1a", 0.8282, 0.6971, 0.8055], ["Be", "1a", 0.8342, 0.1656, 0.1389], ["Be", "1a", 0.8356, 0.189, 0.6475], ["Be", "1a", 0.8544, 0.6542, 0.3127], ["B", "1a", 0.0611, 0.2392, 0.7244], ["B", "1a", 0.072, 0.725, 0.7249], ["B", "1a", 0.0782, 0.1944, 0.2259], ["B", "1a", 0.0829, 0.708, 0.2247], ["B", "1a", 0.3025, 0.2464, 0.9748], ["B", "1a", 0.3053, 0.4828, 0.0923], ["B", "1a", 0.3118, 0.7465, 0.9765], ["B", "1a", 0.3158, 0.9854, 0.9392], ["B", "1a", 0.3174, 0.4588, 0.2605], ["B", "1a", 0.3219, 0.9711, 0.1088], ["B", "1a", 0.3299, 0.9783, 0.6079], ["B", "1a", 0.3308, 0.2029, 0.4747], ["B", "1a", 0.3339, 0.7057, 0.4753], ["B", "1a", 0.3405, 0.9572, 0.4389], ["B", "1a", 0.3455, 0.4883, 0.7642], ["B", "1a", 0.3493, 0.4576, 0.5933], ["B", "1a", 0.5644, 0.7467, 0.7248], ["B", "1a", 0.5659, 0.2298, 0.7267], ["B", "1a", 0.5738, 0.2062, 0.2244], ["B", "1a", 0.5897, 0.6927, 0.2235], ["B", "1a", 0.8002, -0.0072, 0.8502], ["B", "1a", 0.8081, 0.2376, 0.9759], ["B", "1a", 0.8166, 0.7393, 0.9756], ["B", "1a", 0.8166, 0.4719, 0.5176], ["B", "1a", 0.8185, 0.2191, 0.4749], ["B", "1a", 0.8197, 0.9869, 0.682], ["B", "1a", 0.8203, 0.4553, 0.3519], ["B", "1a", 0.8259, 0.7197, 0.4742], ["B", "1a", 0.8353, 0.9627, 0.1821], ["B", "1a", 0.8403, 0.4889, 0.8478], ["B", "1a", 0.8436, 0.4695, 0.0161], ["B", "1a", 0.8674, 0.9475, 0.3512], ["O", "1a", 0.0045, 0.7116, 0.1469], ["O", "1a", 0.011, 0.177, 0.303], ["O", "1a", 0.0153, 0.6901, 0.302], ["O", "1a", 0.1875, 0.0192, 0.4155], ["O", "1a", 0.2017, 0.5281, 0.5681], ["O", "1a", 0.207, 0.255, 0.7239], ["O", "1a", 0.2096, 0.5592, 0.0358], ["O", "1a", 0.213, 0.7469, 0.7237], ["O", "1a", 0.2126, 0.0584, 0.8824], ["O", "1a", 0.2166, 0.2213, 0.225], ["O", "1a", 0.2191, 0.2618, 0.8975], ["O", "1a", 0.228, 0.2389, 0.0522], ["O", "1a", 0.2293, 0.7243, 0.2273], ["O", "1a", 0.23, 0.7574, 0.898], ["O", "1a", 0.2309, 0.7557, 0.0544], ["O", "1a", 0.2435, 0.7237, 0.5511], ["O", "1a", 0.244, 0.2238, 0.5513], ["O", "1a", 0.2465, 0.4749, 0.1771], ["O", "1a", 0.248, 0.2093, 0.3972], ["O", "1a", 0.2501, 0.9089, 0.6314], ["O", "1a", 0.2616, 0.4275, 0.7994], ["O", "1a", 0.2597, 0.9751, 0.0235], ["O", "1a", 0.2617, 0.6945, 0.3977], ["O", "1a", 0.2875, 0.3836, 0.3155], ["O", "1a", 0.307, 0.8949, 0.1667], ["O", "1a", 0.3531, 0.0534, 0.6643], ["O", "1a", 0.3835, 0.5667, 0.8118], ["O", "1a", 0.3952, 0.0453, 0.1312], ["O", "1a", 0.3954, 0.9694, 0.5231], ["O", "1a", 0.405, 0.4671, 0.6783], ["O", "1a", 0.408, 0.5202, 0.2862], ["O", "1a", 0.4456, 0.8858, 0.3818], ["O", "1a", 0.446, 0.3808, 0.5376], ["O", "1a", 0.4556, 0.412, 0.0695], ["O", "1a", 0.4638, 0.2333, 0.9766], ["O", "1a", 0.4673, 0.9207, 0.9149], ["O", "1a", 0.4752, 0.7231, 0.9738], ["O", "1a", 0.4836, 0.7498, 0.8022], ["O", "1a", 0.4881, 0.2237, 0.8043], ["O", "1a", 0.4902, 0.7023, 0.4764], ["O", "1a", 0.4906, 0.2167, 0.1474], ["O", "1a", 0.4958, 0.1791, 0.4753], ["O", "1a", 0.4993, 0.21, 0.6498], ["O", "1a", 0.5, 0.7202, 0.6492], ["O", "1a", 0.5066, 0.1834, 0.2998], ["O", "1a", 0.511, 0.6908, 0.1463], ["O", "1a", 0.5145, 0.6911, 0.302], ["O", "1a", 0.6921, 0.5385, 0.0362], ["O", "1a", 0.6962, 0.0611, 0.9089], ["O", "1a", 0.7063, 0.2532, 0.7264], ["O", "1a", 0.7098, 0.763, 0.7237], ["O", "1a", 0.7215, 0.2191, 0.2247], ["O", "1a", 0.719, 0.2582, 0.9005], ["O", "1a", 0.7242, 0.0171, 0.3835], ["O", "1a", 0.7269, 0.5504, 0.5747], ["O", "1a", 0.7318, 0.2397, 0.0546], ["O", "1a", 0.7349, 0.7502, 0.5494], ["O", "1a", 0.7359, 0.2242, 0.3968], ["O", "1a", 0.7365, 0.7452, 0.8977], ["O", "1a", 0.74, 0.222, 0.5525], ["O", "1a", 0.7407, 0.734, 0.0529], ["O", "1a", 0.743, 0.6965, 0.2239], ["O", "1a", 0.7449, -0.005, 0.7641], ["O", "1a", 0.7471, 0.7245, 0.3962], ["O", "1a", 0.7488, 0.8952, 0.164], ["O", "1a", 0.7517, 0.4604, 0.4355], ["O", "1a", 0.7586, 0.423, 0.8192], ["O", "1a", 0.7984, 0.3814, 0.2931], ["O", "1a", 0.8108, 0.9083, 0.6243], ["O", "1a", 0.8478, 0.039, 0.1225], ["O", "1a", 0.8659, 0.5661, 0.7936], ["O", "1a", 0.8998, 0.0571, 0.6614], ["O", "1a", 0.9064, 0.4774, 0.9326], ["O", "1a", 0.9051, 0.523, 0.3309], ["O", "1a", 0.9106, 0.9553, 0.2635], ["O", "1a", 0.9318, 0.3926, 0.075], ["O", "1a", 0.9519, 0.9243, 0.8726], ["O", "1a", 0.9696, 0.404, 0.5377], ["O", "1a", 0.9725, 0.7395, 0.9744], ["O", "1a", 0.9726, 0.2123, 0.9746], ["O", "1a", 0.9776, 0.2083, 0.4747], ["O", "1a", 0.9795, 0.8718, 0.4022], ["O", "1a", 0.9842, 0.2376, 0.6468], ["O", "1a", 0.9893, 0.2248, 0.8015], ["O", "1a", 0.9919, 0.685, 0.4757], ["O", "1a", 0.9972, 0.724, 0.8036], ["O", "1a", 1.0019, 0.7033, 0.6499], ["O", "1a", 1.003, 0.1926, 0.1473]], "relaxed_in": "r²SCAN", "starting_structure": "a measured one from the Crystallography Open Database"}, "values": {"band_gap_in_HLE17_in_eV": 6.79, "excess_of_the_least_direct_gap_over_the_band_gap_in_HLE17_in_eV": 0}, "notes_on_the_results": {"notes": ["Band gap in HLE17, by VASP, on the structure that r²SCAN gave: 6.79 eV, direct, at Γ.", "Band gap in r²SCAN itself, by our DFT code in the ground state: 5.65 eV, direct, at Γ."]}, "run_times": {"this_calculation": ["VASP, HLE17 ground state and band-edge search (168 atoms, 8 k-points): 3.3 h on 60 vCPUs (AMD EPYC)."]}}